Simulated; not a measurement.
{"formula": "LaCo5", "space_group": "Imma", "property": "surface energy and work function", "of": {"face": "(1 1 0)", "terminations": ["Co, with Co at 0.52 Å and LaCo2 at 1.47 Å beneath it as cut", "Co, with LaCo2 at 0.95 Å beneath it as cut"]}, "method": {"name": "r²SCAN on a slab", "program": "dft", "known_error": "In our r²SCAN tests on four faces of Fe and Ni, work functions were 0.25 to 1.0 eV too low, and Fe's mean surface energy matched measurement; other magnets' are untested."}, "notes": ["The slab was started in the crystal's magnetic order, and no other was tried at the face.", "The surface stress is rough: in our test on one face of a metal, it went from 0.8 to 1.9 N/m with the mesh and the thickness.", "The moments are sizes, for each element's outermost atoms, however deep those lie. Each is within a sphere whose radius is about 0.4 of its atom's shortest bond, so a change in that bond at the face changes the value by that alone.", "The cut breaks 30.0 Co–Co (2.38 to 2.61 Å), 26.7 La–Co (3.04 to 3.31 Å) and 3.3 La–La (3.90 Å) bonds per nm², for the two new faces together.", "The slab's two sides differ, so its energy and stress are their means, and any pair of numbers is in the order of the terminations.", "The slab is bare and stoichiometric. A learned potential (PET-OMat) chose its cut and starting positions, from which r²SCAN relaxed it, with its middle held. A reconstruction may have been missed, and no other thickness was tried.", "The remaining notes are on the crystal's structure and ground state.", "r²SCAN puts the magnetic metals Cr, Fe and Co too low in energy beside many of their compounds, so one that has been made can seem unstable, most of all where that element is among its competing phases.", "r²SCAN can give a metal moments that are too large, or that the real one lacks, and can choose the wrong order."], "caution": "Some of these results are doubtful; see the notes after them.", "values": {"mean_surface_energy_J_per_m2": 1.81, "work_function_eV": [3.89, 3.54], "mean_tensile_surface_stress_averaged_over_directions_N_per_m": 1.3, "outer_atoms_move_out_from_slab_middle_A": [{"Co": -0.25}, {"Co": -0.27}], "moment_within_spheres_of_topmost_atoms_μB": [{"Co": 2.02}, {"Co": 1.83}], "their_moment_within_spheres_in_the_crystal_μB": [{"Co": 1.82}, {"Co": 1.79}]}, "structure": {"cell": {"a": 7.782, "b": 8.913, "c": 5.07}, "sites": [["La", "4e", 0, 0.25, 0.7221], ["Co", "4c", 0.25, 0.25, 0.25], ["Co", "8f", 0.2561, 0, 0], ["Co", "8h", 0, 0.0885, 0.2051]], "relaxed_in": "r²SCAN", "starting_structure": "a calculated one from the Materials Project", "slab": {"atoms": 24, "thickness_A": 11.7, "surface_cell": {"a": 5.07, "b": 6.44, "gamma": 66.8}}}, "ground_state": {"method": "r²SCAN", "program": "dft", "energy_above_hull_meV_per_atom": 65, "magnetic_order": "ferromagnetic"}, "notes_on_the_results": {"notes": ["Another cut of this face, which the learned potential puts about as low or lower, wasn't calculated to the end or failed a check.", "The remaining notes are on the crystal's structure and ground state.", "The crystal's relaxation began in space group Imm2 with 12 atoms in the primitive cell, and ended within 0.03 Å of the higher symmetry of space group Imma."]}, "run_times": {"this_property": ["The learned potential PET-OMat, first guess at the structure, which DFT may not use (12 atoms): 8 s on 4 vCPUs (Intel Xeon).", "The learned potential PET-OMat, screening and relaxations of candidate slabs, 3 runs (at most 96 atoms): from 58 s (1 face) to 3.9 min (12 faces) on 16 vCPUs (AMD EPYC), summing to 6.0 min.", "r²SCAN relaxation in a fixed cell, 6 runs (spin-polarised, cell with vacuum): from 4.1 min (36 atoms, 36 k-points, 7 steps) to 24 min (48 atoms, 24 k-points, 20 steps) on 16 vCPUs (AMD EPYC), summing to 59 min.", "r²SCAN single point, 12 runs (spin-polarised): from 1.8 min (12 atoms, 1,215 k-points) to 14 min (72 atoms, 45 k-points, cell with vacuum) on 16 vCPUs (AMD EPYC), summing to 59 min.", "Together these used 33 vCPU-hours.", "These runs were for 6 cuts of its faces together."]}}